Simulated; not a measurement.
{"formula": "FeNi5Pt6", "space_group": "Cmmm", "property": "plasma frequency and Fermi velocity", "method": {"name": "r²SCAN", "program": "The DFT code and BoltzTraP2 26.3.1", "known_error": "In our tests on 28 metals, its plasma frequencies missed the measured ones by 13% in the median and were mostly too high, most of all in the magnets Fe and FeSn, at 1.7 and 2.6 times the measured."}, "notes": ["BoltzTraP2 interpolated the bands from 4113 irreducible k-points. The sums over the Fermi surface are at 300 K, without spin–orbit coupling. The plasma frequency is Drude's, unscreened. All electrons are taken to have one mean free path λ, which isn't calculated. Correlations that make electrons heavier are left out.", "These are the figures of the magnetic order that is given, and can change much with that order.", "The remaining notes are on the crystal's structure and ground state.", "r²SCAN can give a metal moments that are too large, or that the real one lacks, and can choose the wrong order."], "structure": {"cell": {"a": 3.832, "b": 11.5, "c": 7.216}, "sites": [["Fe", "2a", 0, 0, 0], ["Ni", "2d", 0, 0, 0.5], ["Ni", "4i", 0, 0.3338, 0], ["Ni", "4j", 0, 0.3368, 0.5], ["Pt", "4l", 0, 0.5, 0.2477], ["Pt", "8n", 0, 0.1674, 0.2503]], "relaxed_in": "r²SCAN", "starting_structure": "a calculated one from the Open Quantum Materials Database"}, "values": {"plasma_frequency_eV": 6.02, "rms_fermi_velocity_1e5_m_per_s": 4.77, "resistivity_times_mean_free_path_1e-16_ohm_m2": 8.32, "lowest_plasma_frequency_eV": 5.58, "highest_plasma_frequency_eV": 6.26, "resistivity_times_mean_free_path_along_best_axis_1e-16_ohm_m2": 7.73, "resistivity_times_mean_free_path_along_worst_axis_1e-16_ohm_m2": 9.76, "spin_polarisation_of_current_percent": 48}, "ground_state": {"method": "r²SCAN", "program": "dft", "energy_above_hull_meV_per_atom": 0, "magnetic_order": "ferromagnetic"}, "notes_on_the_results": {"notes": ["The plasma frequency is 6.26 eV along b, 6.19 along a and 5.58 along c, with a root mean square of 6.02.", "The resistivity times λ is 7.73 × 10⁻¹⁶ Ω m² along a, 7.76 along b and 9.76 along c, with a harmonic mean of 8.32.", "The mean plasma frequency is 5.18 eV for the majority spin and 3.05 eV for the minority spin, which add in squares. In these sums the two spins have 0.16 and 0.65 states per eV and atom, with root-mean-square velocities of 9.23 and 2.70 × 10⁵ m/s. With one relaxation time, the current's spin polarisation is 48%, in favour of the majority spin."]}, "run_times": {"this_property": ["r²SCAN single point with band energies, 26 runs (12 atoms, 540 k-points, spin-polarised): from 21 s (bands at 317 k-points) to 54 s (bands at 320 k-points) on 16 vCPUs (AMD EPYC), summing to 16 min.", "BoltzTraP2, band interpolation and Boltzmann transport, 4 runs (12 atoms): from 27 s (21 bands, 228 irreducible k-points) to 46 s (22 bands, 1,463 irreducible k-points) on 4 vCPUs (AMD EPYC), summing to 2.3 min.", "BoltzTraP2, band interpolation and Boltzmann transport (12 atoms, 22 bands, 4,113 irreducible k-points): 97 s on 32 vCPUs (AMD EPYC).", "Together these used 5.2 vCPU-hours."]}}